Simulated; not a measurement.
{"series": "Capture at the levels of P_Si–v_Si in SiGe, ordered as zinc blende (the real alloy is random)", "what_changes": "the charge", "about": "These values are gathered from the members' own records, and the series may have further members that aren't given here. A pair of members is compared in the methods that have both. The methods disagree on it if two put it in opposite orders, each by more than any stated margin, and it's otherwise too close to tell if one is within that margin. Signs are counted likewise. A percentage is null where the mean size is within the margin. Agreement between methods doesn't show that they're right.", "quantities": [{"quantity": "the level above the valence band, in eV", "methods_and_checks": ["DFT, in supercells of 120 to 224 sites, with the screened hybrid HSE06, r²SCAN with 1/ε∞ of exact exchange (DD-r²SCAN), the middle-range hybrid HISS and plain r²SCAN. Each has its own band edges and its own curves, along the line between the two charges' minima. A small v is a vacancy. HSE06's levels passed their lab check, missing 55 measured ones, mostly in Si, Ge and GaN, by 0.13 eV on average (10% of the gap), while HISS's and r²SCAN's failed it. HSE06's differences within a host missed by 0.14 eV, nearly their own mean size, its only three in oxides were about 0.4 eV too shallow, and no gate oxide or silicon nitride was checked."], "members": [{"member": "(+1/0)", "note": "Its own record has further notes."}, {"member": "(0/-1)", "note": "Its own record has further notes. The search for starts, in HSE06 or r²SCAN, met a state well under its own lowest P_Si–v_Si(-1), at this charge or another, in which the host had rearranged further or another defect had formed. That state wasn't taken as a start.", "HSE06": 0.48, "r²SCAN": 0.31}, {"member": "(-1/-2)", "note": "Its own record has further notes. The search for starts, in HSE06 or r²SCAN, met a state well under its own lowest P_Si–v_Si(-1), at this charge or another, in which the host had rearranged further or another defect had formed. That state wasn't taken as a start.", "HSE06": 0.82, "DD-r²SCAN": 0.84, "HISS": 1.13, "r²SCAN": 0.63}, {"member": "(-2/-3)", "note": "Its own record has further notes. It's outside the gap in r²SCAN. The search for starts, in HSE06 or r²SCAN, met a state well under its own lowest P_Si–v_Si(-3), at this charge or another, in which the host had rearranged further or another defect had formed. That state wasn't taken as a start.", "HSE06": 1.04, "DD-r²SCAN": 1.06, "HISS": 1.31}]}, {"quantity": "the mean of the two charges' relaxation energies, in eV", "methods_and_checks": ["DFT, in supercells of 120 to 224 sites, with the screened hybrid HSE06, r²SCAN with 1/ε∞ of exact exchange (DD-r²SCAN), the middle-range hybrid HISS and plain r²SCAN. Each has its own band edges and its own curves, along the line between the two charges' minima. A small v is a vacancy. These missed their lab check: 20 in HSE06, mostly in GaN, were too large by 0.17 eV on average (53% of their mean), as an offset and not a factor, though changes within a host were good to 28%."], "members": [{"member": "(+1/0)", "note": "Its own record has further notes.", "HSE06": 0.11, "r²SCAN": 0.06}, {"member": "(0/-1)", "note": "Its own record has further notes.", "HSE06": 0.13, "r²SCAN": 0.07}, {"member": "(-1/-2)", "note": "Its own record has further notes.", "HSE06": 0.17, "DD-r²SCAN": 0.17, "HISS": 0.21, "r²SCAN": 0.12}, {"member": "(-2/-3)", "note": "Its own record has further notes.", "HSE06": 0.13, "DD-r²SCAN": 0.13, "HISS": 0.15, "r²SCAN": 0.09}], "agreement": {"all methods": {"on_each_member's_sign": {"agree": 4, "disagree": 0}, "on_each_pair's_order": {"disagree": 0, "too_close_to_tell": 4}}, "r²SCAN against HSE06": {"on_each_member's_sign": {"agree": 4, "disagree": 0}, "on_each_pair's_order": {"disagree": 0, "too_close_to_tell": 4}, "mean_difference": -0.05, "mean_absolute_difference_as_percent_of_the_mean_size": 37.0, "mean_absolute_difference_in_changes_between_members_as_percent_of_their_mean_size": 33.3}, "DD-r²SCAN against HSE06": {"on_each_member's_sign": {"disagree": 0}, "on_each_pair's_order": {"disagree": 0}, "mean_difference": 0.0, "mean_absolute_difference_as_percent_of_the_mean_size": 0.0, "mean_absolute_difference_in_changes_between_members_as_percent_of_their_mean_size": 0.0}, "HISS against HSE06": {"on_each_member's_sign": {"disagree": 0}, "on_each_pair's_order": {"disagree": 0}, "mean_absolute_difference_as_percent_of_the_mean_size": 20.0, "mean_absolute_difference_in_changes_between_members_as_percent_of_their_mean_size": 50.0}}}, {"quantity": "the classical barrier to capturing an electron, in eV, where the level is in the gap and the curves give one under 2.5", "methods_and_checks": ["DFT, in supercells of 120 to 224 sites, with the screened hybrid HSE06, r²SCAN with 1/ε∞ of exact exchange (DD-r²SCAN), the middle-range hybrid HISS and plain r²SCAN. Each has its own band edges and its own curves, along the line between the two charges' minima. A small v is a vacancy. These missed their lab check: half of 16 in HSE06 were 0.12 to 2.3 eV where the measured activation energy is under 0.09, so a high one doesn't show that the real capture is slow."], "members": [{"member": "(+1/0)", "note": "Its own record has further notes. HSE06's rests on an extended curve."}, {"member": "(0/-1)", "note": "Its own record has further notes. HSE06's and r²SCAN's rest on an extended curve."}, {"member": "(-1/-2)", "note": "Its own record has further notes. HSE06's, DD-r²SCAN's, HISS's and r²SCAN's rest on an extended curve.", "DD-r²SCAN": 0.02, "HISS": 0.0, "r²SCAN": 0.0}, {"member": "(-2/-3)", "note": "Its own record has further notes.", "HSE06": 0.01, "DD-r²SCAN": 0.02, "HISS": 0.02}]}, {"quantity": "the classical barrier to capturing a hole, in eV, where the level is in the gap and the curves give one under 2.5", "methods_and_checks": ["DFT, in supercells of 120 to 224 sites, with the screened hybrid HSE06, r²SCAN with 1/ε∞ of exact exchange (DD-r²SCAN), the middle-range hybrid HISS and plain r²SCAN. Each has its own band edges and its own curves, along the line between the two charges' minima. A small v is a vacancy. These missed their lab check: half of 16 in HSE06 were 0.12 to 2.3 eV where the measured activation energy is under 0.09, so a high one doesn't show that the real capture is slow."], "members": [{"member": "(+1/0)", "note": "Its own record has further notes. HSE06's rests on an extended curve.", "HSE06": 0.01, "r²SCAN": 0.0}, {"member": "(0/-1)", "note": "Its own record has further notes. HSE06's is 0.6 to 1.2, by where the extension begins. r²SCAN's rests on an extended curve."}, {"member": "(-1/-2)", "note": "Its own record has further notes. HSE06's, DD-r²SCAN's and HISS's rest on an extended curve."}, {"member": "(-2/-3)", "note": "Its own record has further notes. HSE06's is over 2.5."}]}]}